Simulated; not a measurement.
{"formula": "AgNb2PS10", "space_group": "C2/c", "property": "one free layer's structure and bands, and the energy to peel it off the crystal", "method": {"name": "r²SCAN+rVV10, with HSE06 for the gap that is marked so", "program": "dft", "known_error": "In our tests its exfoliation energies lay within the wide scatter of measurements for three crystals and 35% under the one measurement for a fourth, the gaps of 11 monolayers were on average a fifth narrower than tunnelling spectra give on a substrate (which itself narrows them), and the ionisation energies of three dichalcogenides were within 0.15 eV of the usual values on a substrate, so that with the narrow gaps their affinities came out 0.4 to 0.6 eV too large, while wide-gap BN's ionisation energy was 1.5 eV too small. Those tests were all without HSE06."}, "notes": ["X lies along the layer's a, and Y along its b.", "The layer's values leave out spin–orbit coupling.", "The shortest contact between the crystal's layers is S–S.", "The layer was relaxed with about 14 Å of vacuum between its images, keeping its symmetry, and wasn't tested for distortions or unstable vibrations. Its cell is converged to about 0.3% by its stress, with any steps made between relaxations in fixed cells.", "The space group and the ground state are the bulk crystal's, as are the sizes of the errors in the later notes, though their warnings about the method hold for the layer too.", "The remaining notes are on the crystal's structure and ground state.", "r²SCAN+rVV10 puts Cu's and Ag's filled d levels too high, so such a compound's gap is typically 0.6 to 1.1 eV too narrow, and can close."], "caution": "Some of these results are doubtful; see the notes after them.", "values": {"exfoliation_energy_meV_per_Å2": 19.1, "exfoliation_energy_meV_per_atom": 34, "layer_band_gap_eV": 1.57, "layer_gap_is_direct": true, "layer_valence_top_at": "X", "layer_conduction_bottom_at": "X", "layer_band_gap_hse06_eV": 2.26, "layer_ionisation_energy_eV": 5.4, "layer_electron_affinity_eV": 3.84, "layer_magnetic_order": "none", "layer_thickness_between_outermost_nuclei_Å": 10.34, "layer_strain_when_freed_percent": {"least": -0.3, "greatest": 0.0}, "layer_spacing_in_the_crystal_Å": 12.03, "shortest_contact_between_layers_Å": 3.24}, "structure": {"free_layer": {"layer_group_in_its_standard_setting": "p2/b11", "cell": {"a": 7.707, "b": 12.956, "gamma": 90.0}, "columns": ["element", "x", "y", "height_Å"], "atoms": [["Ag", 0.0211, 0.9203, -1.327], ["Ag", 0.9789, 0.4203, -1.327], ["Ag", 0.0211, 0.5797, 1.327], ["Ag", 0.9789, 0.0797, 1.327], ["Nb", 0.4449, 0.5192, -3.371], ["Nb", 0.5551, 0.0192, -3.371], ["Nb", 0.4334, 0.8107, -3.326], ["Nb", 0.5666, 0.3107, -3.326], ["Nb", 0.4334, 0.6893, 3.326], ["Nb", 0.5666, 0.1893, 3.326], ["Nb", 0.4449, 0.9808, 3.371], ["Nb", 0.5551, 0.4808, 3.371], ["P", 0.1085, 0.6549, -2.325], ["P", 0.8915, 0.1549, -2.325], ["P", 0.1085, 0.8451, 2.325], ["P", 0.8915, 0.3451, 2.325], ["S", 0.3931, 0.3926, -5.17], ["S", 0.6069, 0.8926, -5.17], ["S", 0.4454, 0.6651, -5.079], ["S", 0.5546, 0.1651, -5.079], ["S", 0.3562, 0.9385, -5.071], ["S", 0.6438, 0.4385, -5.071], ["S", 0.3461, 0.1686, -3.813], ["S", 0.6539, 0.6686, -3.813], ["S", 0.1138, 0.5349, -3.65], ["S", 0.8862, 0.0349, -3.65], ["S", 0.0902, 0.7951, -3.29], ["S", 0.9098, 0.2951, -3.29], ["S", 0.3719, 0.3843, -1.594], ["S", 0.6281, 0.8843, -1.594], ["S", 0.358, 0.6621, -1.569], ["S", 0.642, 0.1621, -1.569], ["S", 0.3821, 0.9453, -1.519], ["S", 0.6179, 0.4453, -1.519], ["S", 0.0851, 0.1319, -1.006], ["S", 0.915, 0.6319, -1.006], ["S", 0.0851, 0.3681, 1.006], ["S", 0.915, 0.8681, 1.006], ["S", 0.3821, 0.5547, 1.519], ["S", 0.6179, 0.0547, 1.519], ["S", 0.358, 0.8379, 1.569], ["S", 0.642, 0.3379, 1.569], ["S", 0.3719, 0.1157, 1.594], ["S", 0.6281, 0.6157, 1.594], ["S", 0.0902, 0.7049, 3.29], ["S", 0.9098, 0.2049, 3.29], ["S", 0.1138, 0.9651, 3.65], ["S", 0.8862, 0.4651, 3.65], ["S", 0.3461, 0.3314, 3.813], ["S", 0.6539, 0.8314, 3.813], ["S", 0.3562, 0.5615, 5.071], ["S", 0.6438, 0.0615, 5.071], ["S", 0.4454, 0.8349, 5.079], ["S", 0.5546, 0.3349, 5.079], ["S", 0.3931, 0.1074, 5.17], ["S", 0.6069, 0.6074, 5.17]], "relaxed_in": "r²SCAN+rVV10"}, "bulk_crystal": {"cell": {"a": 24.162, "b": 7.727, "c": 12.95, "beta": 95.42}, "sites": [["Ag", "8f", 0.055, 0.0227, 0.0871], ["Nb", "8f", 0.1375, 0.4348, 0.2127], ["Nb", "8f", 0.1397, 0.4443, 0.5045], ["P", "8f", 0.0966, 0.109, 0.3605], ["S", "8f", 0.0418, 0.0842, 0.8748], ["S", "8f", 0.0626, 0.3836, 0.0646], ["S", "8f", 0.0647, 0.3572, 0.3483], ["S", "8f", 0.0656, 0.3709, 0.6262], ["S", "8f", 0.1364, 0.0913, 0.2268], ["S", "8f", 0.1522, 0.1144, 0.4895], ["S", "8f", 0.156, 0.344, 0.8586], ["S", "8f", 0.2106, 0.3582, 0.0987], ["S", "8f", 0.2105, 0.452, 0.3709], ["S", "8f", 0.2141, 0.3914, 0.6447]], "relaxed_in": "r²SCAN+rVV10", "starting_structure": "a calculated one from the Materials Project"}}, "ground_state": {"method": "r²SCAN+rVV10", "program": "dft", "energy_above_hull_meV_per_atom": 0, "magnetic_order": "none"}, "notes_on_the_results": {"notes": ["Where the edges lie is less sure than the gap, since other valleys may come close.", "In HSE06, by the DFT code, at the same positions and without spin–orbit coupling, the layer's gap is 2.26 eV, direct or nearly so. The crystal's gap in HSE06 is 2.24 eV."]}, "run_times": {"this_property": ["r²SCAN+rVV10 single point, 4 runs (56 atoms): from 16 s to 25 s (both of those: 18 k-points) on 16 vCPUs (AMD EPYC), summing to 76 s.", "r²SCAN+rVV10 relaxation in a fixed cell, 4 runs (56 atoms, 6 k-points, cell with vacuum): from 36 s (7 steps) to 58 s (10 steps) on 16 vCPUs (AMD EPYC), summing to 3.1 min.", "r²SCAN+rVV10 single point, 7 runs (56 atoms): from 15 s (18 k-points) to 19 s (6 k-points, cell with vacuum) on 16 vCPUs (AMD EPYC), summing to 1.9 min.", "r²SCAN+rVV10 single point with band energies, 3 runs (56 atoms, 6 k-points, cell with vacuum): from 52 s (bands at 19 k-points) to 89 s (bands at 43 k-points) on 16 vCPUs (AMD EPYC), summing to 3.8 min.", "HSE06 single point with band energies, 2 runs (56 atoms): 42 s (6 k-points, bands at 2 k-points) and 86 s (4 k-points, bands at 1 k-point, cell with vacuum) on 32 vCPUs (AMD EPYC).", "Together these used 3.8 vCPU-hours."]}}